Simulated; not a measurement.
{"formula": "Rb2PbO3", "space_group": "Pnma", "property": "spin–orbit splittings at the band edges", "method": {"name": "r²SCAN with spin–orbit coupling", "program": "dft", "known_error": "In our tests on 11 semiconductors with no atom heavier than tellurium, r²SCAN's split-off energies were typically 5% under the measured ones (in Carrier and Wei, arXiv:cond-mat/0403409), while its gaps are usually too narrow, and its spin splittings have had only one test against measurement (Sakano et al., arXiv:1205.3005)."}, "notes": ["The bands, and so the gap, were made self-consistent with spin–orbit coupling, with no atom moved.", "The crystal has an inversion, which with time reversal keeps every level twofold, so no band's spins are split.", "Coordinates of k are in the reciprocal axes of the conventional cell.", "The remaining notes are on the crystal's structure and ground state.", "The gap in r²SCAN is typically 20 to 30% too narrow, by our tests."], "structure": {"cell": {"a": 6.061, "b": 10.911, "c": 7.392}, "sites": [["Rb", "8d", 0.2346, 0.087, 0.1076], ["Pb", "4c", 0.2657, 0.25, 0.6571], ["O", "4c", 0.3376, 0.25, 0.3885], ["O", "8d", 0.0068, 0.1201, 0.7289]], "relaxed_in": "r²SCAN", "starting_structure": "a measured one from the Crystallography Open Database"}, "values": {"r²SCAN_gap_without_the_coupling_eV": 1.87, "r²SCAN_gap_with_the_coupling_eV": 1.88, "valence_top_at": "near k = (0, 0.33, 0)", "conduction_bottom_at": "Γ", "valence_spin_splitting_meV": 0, "valence_spin_splitting_coefficient_α_eV_Å": 0, "conduction_spin_splitting_meV": 0, "conduction_spin_splitting_coefficient_α_eV_Å": 0}, "ground_state": {"method": "r²SCAN", "program": "dft", "energy_above_hull_meV_per_atom": 0, "magnetic_order": "none"}, "notes_on_the_results": {"notes": ["Without the coupling, neither edge is a threefold level that lies clear of the other bands, so no split-off energy is given."]}, "run_times": {"this_property": ["r²SCAN+SOC single point with band energies (24 atoms, 24 k-points, with a search for the band edges over many further k-points): 23 s on 16 vCPUs (AMD EPYC)."]}}